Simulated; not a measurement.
{"formula": "La2ZnIrO6", "space_group": "R-3", "property": "magnetic ordering temperature, exchange couplings and magnons", "method": {"name": "r²SCAN fit to collinear orders' energies, with a classical Monte Carlo", "program": "The DFT code and UppASD 6.0.2", "known_error": "On insulators in our tests, it came within a quarter of the measured ordering temperature for 8 of 17, and was mostly too high."}, "notes": ["These values belong to the calculated collinear order, which may well not be the real one, and another order would have others.", "The couplings are from the energies of collinear orders, with the relaxed crystal held. 12 runs were made, in cells of up to 40 atoms. The k-meshes have 84 to 196 points. The order's distortion, which is averaged out of the structure, is left out of these runs too. It lowers the calculated order, so the model can understate that order's stability and its ordering temperature.", "The Curie–Weiss temperature is much rougher than an ordering temperature, and can have the wrong sign where couplings compete.", "With the same couplings, quantum spins S would have mean-field and Curie–Weiss temperatures (S + 1)/S times as large as these classical ones.", "The values leave out spin–orbit coupling.", "The remaining notes are on the crystal's structure and ground state.", "The magnetic orders were compared without spin–orbit coupling, which is strong on Ir, and can change which is lowest.", "r²SCAN can choose the wrong magnetic order, or give one to a crystal that really has none."], "caution": "Some of these results are doubtful; see the notes after them.", "structure": {"cell": {"a": 5.717, "c": 13.228}, "sites": [["La", "6c", 0, 0, 0.2511], ["Zn", "3a", 0, 0, 0], ["Ir", "3b", 0, 0, 0.5], ["O", "18f", 0.0047, 0.4197, 0.2487]], "relaxed_in": "r²SCAN", "starting_structure": "a calculated one from the Alexandria database"}, "values": {"curie_temperature_K": null}, "ground_state": {"method": "r²SCAN", "program": "dft", "energy_above_hull_meV_per_atom": 25, "magnetic_order": "ferromagnetic", "kind_of_order_is_decided_in_this_method": false}, "notes_on_the_results": {"notes": ["The fit is too poor for any of the figures below to be given as a value. Such a misfit comes from couplings of more than two spins, from orbitals that are filled differently in different orders, or from longer couplings than could be fitted.", "They are fitted to E = −Σ J e·e over pairs of unit vectors, so a positive J favours parallel spins. There are 3 couplings, out to 7.9 Å, which take in those of longer bonds. Of the couplings, 2 are too small to tell from none, and taken as none. The fit misses the energies by 5.2 meV per spin, where those energies span 31 meV per spin. The spins are Ir 1.0 μB, by the orders' net moments. In this method it is a metal, whose couplings can reach much further than these cells show, so the fit is rougher than an insulator's.", "The chief couplings in meV, each with the first atom's number of such neighbours: Ir–Ir +3.11 (6 at 5.51 Å).", "All of one atom's couplings add up to: Ir +18.7 meV.", "In the model this order is stable against every small turn, so no spiral, canting or other order lies lower.", "In a classical Monte Carlo (UppASD) it orders at 52 K, against 72 K in mean field. Moments this small change their size as they turn, which the model leaves out, so the temperatures may be wrong by a factor of two or more. The Curie–Weiss temperature is +72 K.", "Magnons, by UppASD's linear spin-wave theory without anisotropy: their band is 75 meV wide, and the stiffness D of ħω = Dq² is 155 meV Å², the geometric mean of three principal values that run from 100 to 360. That is an exchange stiffness A of 0.50 pJ/m. The higher magnons would be broadened by the electrons' spin flips. The model holds these small moments at a fixed size, so its magnons may be far off.", "The remaining notes are on the crystal's structure and ground state.", "Another structure of this formula, one from the Materials Project in space group P2_1/c, lies 13 meV per atom below the crystal.", "The magnetic order is undecided, since the lowest states are too close to rank with confidence.", "A distortion to a lower symmetry strains the crystal by up to 0.9% and shifts atoms by up to 0.04 Å, which is averaged out in the structure that is given.", "Without a U, the gap in r²SCAN of a compound with moments on an open d shell can be several times too narrow."]}, "run_times": {"this_property": ["r²SCAN single point, 12 runs (spin-polarised): from 12 s (20 atoms, 196 k-points) to 66 s (40 atoms, 84 k-points) on 16 vCPUs, summing to 8.2 min.", "UppASD, classical Heisenberg Monte Carlo temperature scan with the model's ground state and spin waves (1 spin and 3 couplings per cell, supercells of some thousands of spins): 15 s on 16 vCPUs (Intel Xeon).", "Together these used 2.3 vCPU-hours."]}}